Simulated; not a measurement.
{"formula": "Ga5P3Te2S", "space_group": "Pmm2", "property": "second-order optical susceptibility", "method": {"name": "r²SCAN perturbation theory to third order, for the electrons at low frequency with the ions held", "program": "The DFT code, with our own scripts for the figures over directions", "known_error": "In our tests on CdTe, ZnGeP₂, GaAs and ZnO, whose gaps in r²SCAN are under 1.5 eV, the largest entries were 1.2, 1.2, 1.35 and 3.2 times those measured with infrared light (ZnO's by Zu et al., arXiv:2304.14532), and a smaller entry was far rougher."}, "notes": ["The response has local fields but no excitons, and keeps r²SCAN's own gap, which is about 1.2 eV on its k-mesh, though a mesh can miss the band edges.", "d is half of χ⁽²⁾, in Voigt's notation with x, y and z along a, b and c. Symmetry, and Kleinman's at low frequency, gives the entries that aren't listed, and all change sign in the inverted crystal.", "A powder's d is Kurtz and Perry's root mean square over orientations, which ignores phase matching. The largest d is a size, without its sign.", "The values leave out spin–orbit coupling."], "caution": "The crystal's structure or ground state is in some doubt; see the notes after the results.", "values": {"powder_d_pm_per_V": 54.0, "largest_d_with_pump_and_harmonic_polarised_alike_pm_per_V": 80.4, "light_polarised_for_that_d": "at θ = 56° from z and φ = 90° from x", "d_pm_per_V": {"d32": 71.1, "d31": -55.5, "d33": -9.11}, "refractive_indices_for_light_polarised": {"along a": 3.041, "along b": 3.044, "along c": 2.985}, "miller_ratio_pm_per_V": 0.1}, "structure": {"cell": {"a": 3.966, "b": 11.694, "c": 5.599}, "sites": [["Ga", "1a", 0, 0, 0], ["Ga", "2g", 0, 0.3396, 0.0405], ["Ga", "2h", 0.5, 0.1565, 0.4978], ["P", "1c", 0.5, 0, 0.7597], ["P", "2g", 0, 0.1634, 0.2579], ["Te", "2h", 0.5, 0.3485, 0.7338], ["S", "1b", 0, 0.5, 0.2634]], "relaxed_in": "r²SCAN", "starting_structure": "a calculated one, made by putting other elements into a structure from the Materials Project or the Crystallography Open Database and relaxing it with the learned potential PET-OMat"}, "ground_state": {"method": "r²SCAN", "program": "dft", "energy_above_hull_meV_per_atom": 46, "magnetic_order": "none"}, "notes_on_the_results": {"notes": ["Miller's ratio is the powder's d over the cube of the mean linear susceptibility. The run bounds its own numerical error at 0.08 pm/V in an entry of d.", "The remaining notes are on the crystal's structure and ground state.", "Without spin–orbit coupling, a narrow gap in r²SCAN of a compound of Sb, Te, Hg or Tl can be too wide as well as too narrow."]}, "run_times": {"this_property": ["r²SCAN DFPT Raman tensors and χ⁽²⁾ with their ground state (11 atoms, 48 k-points, 700-point k-mesh for the density and further k-points of its own for the field's response): 11 min on 16 vCPUs (AMD EPYC)."]}}